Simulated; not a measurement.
{"formula": "GaAlF6", "space_group": "R-3", "property": "surface energy and band edges", "of": {"face": "(1 1 -2 0)", "termination": "half a plane of F, with half a plane of F at 0.52 Å and F at 0.94 Å beneath it as cut"}, "method": {"name": "r²SCAN on a slab, with HSE06 for the band edges that are marked so", "program": "dft", "known_error": "In our tests on ten faces, ionisation energies were on average 0.4 eV off in HSE06 and 0.8 in r²SCAN, and up to 1.1 and 1.7 too low (MgO), and seven faces' affinities 0.3 and 0.4 eV off on average, and up to 0.9 and 1.2; the surface energy is untested."}, "notes": ["The band edges are the crystal's own, and leave out the face's states in the gap.", "The cut isn't flat, but goes round some atoms.", "The cut breaks 11.0 Ga–F (1.89 Å) bonds per nm², for the two new faces together.", "The slab is bare and stoichiometric. A learned potential (PET-OMat) chose its cut and starting positions, from which r²SCAN relaxed it, with its middle held. A reconstruction may have been missed.", "The remaining notes are on the crystal's structure and ground state.", "The gap of a halide in r²SCAN is typically 25 to 35% too narrow, by our tests."], "caution": "Some of these results are doubtful; see the notes after them.", "values": {"surface_energy_J_per_m2": 0.98, "ionisation_energy_eV": 12.52, "electron_affinity_eV": 5.11, "ionisation_energy_hse06_eV": 13.74, "electron_affinity_hse06_eV": 4.81, "gap_at_face_eV": 5.36, "filled_surface_states_above_valence_top_eV": 2.05, "tensile_surface_stress_averaged_over_directions_N_per_m": -0.2, "outer_atoms_move_out_from_slab_middle_A": {"F": -0.22}}, "structure": {"cell": {"a": 4.903, "c": 12.792}, "sites": [["Ga", "3a", 0, 0, 0], ["Al", "3b", 0, 0, 0.5], ["F", "18f", 0.0082, 0.3986, 0.2481]], "relaxed_in": "r²SCAN", "starting_structure": "a calculated one from the Alexandria database", "slab": {"atoms": 64, "thickness_A": 19.6, "surface_cell": {"a": 5.12, "b": 7.09, "gamma": 86.6}}}, "ground_state": {"method": "r²SCAN", "program": "dft", "energy_above_hull_meV_per_atom": 4, "magnetic_order": "none"}, "notes_on_the_results": {"notes": ["Relaxing forms new Ga–F bonds of 1.93 Å in place of severed ones.", "It moves F atoms by up to 2.7 Å, so the values are of a face that has rearranged, and may no longer end as it was cut.", "The gap is wider than any in our tests, so the band edges may be off by more than in those.", "Another cut of this face gives 0.98 J/m²."]}, "run_times": {"this_property": ["The learned potential PET-OMat, first guess at the structure, which DFT may not use (8 atoms): 8 s on 4 vCPUs (AMD EPYC).", "The learned potential PET-OMat, screening and relaxations of candidate slabs, 4 runs (at most 128 atoms): from 39 s (1 face) to 10 min (13 faces) on 16 vCPUs (AMD EPYC), summing to 14 min.", "r²SCAN relaxation in a fixed cell, 8 runs (cell with vacuum): from 14 s (24 atoms, 16 k-points, 6 steps) to 35 s (64 atoms, 12 k-points, 6 steps) on 16 vCPUs (AMD EPYC), summing to 3.1 min.", "r²SCAN single point, 8 runs (cell with vacuum): from 9 s (24 atoms, 20 k-points) to 19 s (64 atoms, 12 k-points) on 16 vCPUs (AMD EPYC), summing to 1.8 min.", "r²SCAN single point, 7 runs: from 6 s (8 atoms, 150 k-points) to 28 s (40 atoms, 6 k-points, cell with vacuum) on 4 vCPUs, summing to 1.7 min.", "r²SCAN single point with band energies, 4 runs (cell with vacuum): from 26 s (40 atoms, 20 k-points, bands at 38 k-points) to 37 s (64 atoms, 12 k-points, bands at 29 k-points) on 16 vCPUs (AMD EPYC), summing to 2.2 min.", "r²SCAN single point with band energies, 2 runs (8 atoms, bands at 1 k-point): 3 s (4×4×4 k-mesh) and 3 s (98 k-points) on 4 vCPUs (AMD EPYC).", "HSE06 single point with band energies (8 atoms, 4×4×4 k-mesh, bands at 1 k-point): 9 s on 16 vCPUs (AMD EPYC).", "HSE06 single point, 4 runs (cell with vacuum): from 21 s (24 atoms, 9 k-points) to 45 s (40 atoms, 6 k-points) on 16 vCPUs (AMD EPYC), summing to 2.2 min.", "Together these used 6.4 vCPU-hours.", "These runs were for 4 cuts of its faces together."]}}